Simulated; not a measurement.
{"formula": "Ag2BiGeS4", "space_group": "Pmn2_1", "property": "electric field gradients and quadrupole couplings", "method": {"name": "r²SCAN+rVV10", "program": "dft", "known_error": "In our tests on 74 crystals, 83 quadrupole couplings of various elements lay typically 10% from the measured ones, and within 25% four times in five, though small ones can be far off."}, "notes": ["The gradients are for atoms at rest. Vzz is the tensor's principal value of largest size. A coupling is the size of eQVzz/h, for the isotope's tabulated quadrupole moment Q (Stone, IAEA, INDC(NDS)-0833, 2021, and for Bi arXiv:2503.19488). A site's number counts its element's sites in the structure's order. The gradients are calculated with harder PAW data than usual, which can change the gradients at elements other than Bi by about a tenth.", "Spin–orbit coupling is left out, which can move the gradients at and beside Bi. In our tests it moved some heavy elements' by next to nothing, and Bi's in Bi₂Se₃ by over half."], "caution": "Some of these results are doubtful; see the notes after them.", "structure": {"cell": {"a": 9.019, "b": 6.349, "c": 6.478}, "sites": [["Ag", "4b", 0.2393, 0.1286, 0], ["Bi", "2a", 0, 0.6831, -0.0205], ["Ge", "2a", 0, 0.3692, 0.4644], ["S", "2a", 0, 0.294, 0.1208], ["S", "2a", 0, 0.7177, 0.4866], ["S", "4b", 0.2083, 0.2447, 0.6065]], "relaxed_in": "r²SCAN+rVV10", "starting_structure": "a calculated one from the Alexandria database"}, "values": {"sites": {"Ag": {"Vzz_1e21_V_per_m2": 8.26, "asymmetry": 0.43}, "Bi": {"Vzz_1e21_V_per_m2": -104, "asymmetry": 0.3, "Vzz_axis": "at 81° to its shortest bond (to S)", "isotope": "209Bi", "quadrupole_coupling_size_MHz": 1064, "highest_NQR_line_MHz": 176}, "Ge": {"Vzz_1e21_V_per_m2": 3.22, "asymmetry": 0.57, "isotope": "73Ge", "quadrupole_coupling_size_MHz": 15.3, "highest_NQR_line_MHz": 2.48}, "S1": {"Vzz_1e21_V_per_m2": -8.48, "asymmetry": 0.89, "isotope": "33S", "quadrupole_coupling_size_MHz": 14.2, "highest_NQR_line_MHz": 7.99}, "S2": {"Vzz_1e21_V_per_m2": 10.1, "asymmetry": 0.17, "isotope": "33S", "quadrupole_coupling_size_MHz": 17.0, "highest_NQR_line_MHz": 8.53}, "S3": {"Vzz_1e21_V_per_m2": 13.0, "asymmetry": 0.28, "isotope": "33S", "quadrupole_coupling_size_MHz": 21.9, "highest_NQR_line_MHz": 11.1}}}, "ground_state": {"method": "r²SCAN+rVV10", "program": "dft", "energy_above_hull_meV_per_atom": 119, "magnetic_order": "none"}, "notes_on_the_results": {"notes": ["By Löwdin's projections, Bi's p orbital along the axis of Vzz holds 1.12 electrons, and the two across it 0.69 each on average. These counts move charge from anions to cations, so they compare only between sites with like neighbours, and to about 0.03 electron. In our tests such counts followed large changes of a gradient, but not always those of about 10%.", "At Ag, Ge, S1, S2 and S3, a coarser mesh of k-points may change the gradient by up to a quarter, or by 0.04 × 10²¹ V/m² where it is small.", "Where the asymmetry is near 1, Vzz's sign and axis say little.", "The remaining notes are on the crystal's structure and ground state.", "The crystal's relaxation moved far from the starting structure.", "Spin–orbit coupling takes the ground state's density of states at the Fermi level from 0.17 to 0.20 per eV per atom."]}, "run_times": {"this_property": ["r²SCAN+rVV10 single point with electric field gradients, 2 runs (16 atoms, 800 eV cutoff): 88 s (240 k-points) and 2.4 min (490 k-points) on 16 vCPUs (Intel Xeon).", "r²SCAN+rVV10 single point (16 atoms, 240 k-points): 54 s on 16 vCPUs (Intel Xeon).", "Together these used 77 vCPU-minutes."]}}